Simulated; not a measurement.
{"formula": "MgF2", "space_group": "P4_2/mnm", "property": "the elastic constants, and the bulk, shear and Young's moduli", "method": {"name": "small strains, starting from the crystal as relaxed in BEEF-vdW", "program": "VASP 6.6.1", "run_in": "BEEF-vdW", "as_run": ["VASP strained the relaxed crystal, in BEEF-vdW."], "in_general": "The cell is strained slightly along each independent direction, its atoms are relaxed, and the elastic constants are read from the stresses, in the ground state's own method and magnetic order. The moduli are Hill's means for a dense polycrystal at 0 K. They say how a perfect crystal gives at first, and nothing of when it yields or breaks. Our DFT code, VASP or ABINIT gives the forces and stresses, and our own scripts fit the constants to them. Outside our DFT code they also relax the atoms, and they correct VASP's stress for its cutoff."}, "notes": ["VASP strained the relaxed crystal, in BEEF-vdW."], "structure": {"cell": {"a": 4.736, "c": 3.114}, "sites": [["Mg", "2a", 0, 0, 0], ["F", "4f", 0.3036, 0.3036, 0]], "relaxed_in": "BEEF-vdW", "starting_structure": "a measured one from the Crystallography Open Database"}, "values": {"bulk_modulus_in_GPa": 89, "shear_modulus_in_GPa": 51, "Young's_modulus_in_GPa": 128}, "notes_on_the_results": {"notes": ["Elastic constants in GPa (atoms relaxed under strains of about 1%, x along a and y in the plane of a and b): C₁₁ = 124, C₁₂ = 76.1, C₁₃ = 54.5, C₃₃ = 191, C₄₄ = 52.3, C₆₆ = 85.0.", "A polycrystal, by Hill's mean: bulk modulus 89.4 GPa, shear modulus 50.6 GPa, Young's modulus 128 GPa, Poisson's ratio 0.26."]}, "run_times": {"this_calculation": ["The learned potential PET-OMat, finite-difference Hessian to precondition DFT's relaxation, 4 runs (6 atoms): 9 to 11 s each on 4 vCPUs (AMD EPYC), summing to 40 s.", "VASP, BEEF-vdW relaxation in a fixed cell for the elastic constants, 4 runs (6 atoms, 250 k-points): from 59 s (2 steps) to 2.9 min (4 steps) on 16 vCPUs, summing to 7.7 min.", "Together these used 2.1 vCPU-hours."]}}